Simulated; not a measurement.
{"material": "amorphous SiO₂/largely crystalline HfO₂ with an oxide layer of 50% Nd and 50% U, at 3.6×10¹⁴ cations/cm²", "family": "thinner and thicker dipole layers between amorphous silica and largely crystalline hafnia", "design": {"dopant": "U", "codopant": "Nd", "share": 50, "cations": 4}, "added_cations_1e14_per_cm2": {"Nd": 1.81, "U": 1.81}, "method": "Learned potentials made this structure. NEP89 quenched the two films, and PET-MAD relaxed them, and then, with every mass set to 25 u, melted the middle of the stack at 5000 K, held it at 3200 K for 4.5 ps, cooled it to 1400 K in 9 ps and then to 100 K, and relaxed it. r²SCAN in our DFT code at 500 eV (PAW, Γ point, dipole correction) then relaxed it for up to 12 steps, towards 0.12 eV/Å. Atoms tagged 0 stayed where the potentials put them, and those tagged 2 moved as one body. The undoped stacks' and crystalline oxides' values were calculated beforehand in our DFT code, with the same PAW files. A threshold shift is the vacuum step of a blank, which is the same stack with a layer of HfO₂, less this stack's. The learned potential is poor for open 4f shells, so it melted La in place of Nd, and only the DFT relaxation tells the two apart. There Nd is trivalent, with its 4f electrons held in the core, so their levels are left out of the gap. The blank's layer has as many cations as this one. What HSE06 adds to the blank is taken from a blank with eight. No cell was tested for whether bonds still join the silica to the hafnia.", "check_against_measurements": "At this dose the method failed its check. With La, Al and Y, mean shifts from the blank were 0.165 V off, where predicting no shift gives 0.166, though the three came out in the measured order. From the stack with no layer, which wasn't the check's zero, they were 0.05 V off. The measured values were interpolated or scaled from other doses, and the other elements and quantities are unchecked at this one. No measured shift was compared for Nd. No measured shift was compared for U.", "limits": "There is no silicon channel, gate metal or fixed charge, and the layer was put at the interface by hand. The potentials have no explicit long-range electrostatics. PET-MAD's energies favour large dipoles more than r²SCAN's do, so it probably exaggerates differences between layers. The slab's free faces can set its gap. The melt's height is fixed by an assumed volume for each oxide, which the added thickness mostly repeats.", "note": "This is one small glass. Its step scatters from glass to glass by 0.6 to 1.2 V, depending on the layer, so only the mean of many is a prediction. A state's shares are as our DFT code divides it among the atoms, and another division would give other shares.", "caution": "Some of these results are doubtful; see the notes after them.", "zero_of_the_shifts": "The blank only adds HfO₂ to HfO₂, which should shift nothing, yet its vacuum step lies 0.21 ± 0.05 V from that of the stack with no layer, for an unknown cause. So the zero of these shifts is unsure by about that much, and those from the blank were mostly more negative than the measured ones.", "threshold_shift_of_all_cells_V": {"mean": -0.228, "standard_error": 0.063, "cells": 125, "mean_from_the_stack_with_no_layer": -0.016}, "r2SCAN": {"vacuum_step_hafnia_less_silica_eV": -1.491, "slab_gap_eV": 2.48, "highest_filled_state_shares": {"O": 0.74, "Si": 0.01, "Hf": 0.0, "Nd": 0.02, "U": 0.24}, "lowest_empty_state_shares": {"O": 0.1, "Si": 0.0, "Hf": 0.0, "Nd": 0.0, "U": 0.9}, "threshold_shift_V": -0.879, "largest_force_left_eV_per_angstrom": 0.093, "dopants": {"Nd": {"effective_coordination_number": 4.37, "oxygen_bond_angstrom": 2.35, "share_of_its_oxygens_on_Si": 0.7, "share_of_its_oxygens_on_Hf": 0.4}, "U": {"effective_coordination_number": 2.62, "oxygen_bond_angstrom": 1.843, "share_of_its_oxygens_on_Si": 0.17, "share_of_its_oxygens_on_Hf": 0.17}}, "Si_O_Si_bridges": 42, "oxygens_on_one_Si": 12, "O_O_bonds": 0}, "structure_from_the_learned_potentials": {"cell_angstrom": [10.5, 10.5, 29.0], "elements": "O O Si O Si Si Si O O O O Si O O O O O O O Si O Si O Si O Si Si O O Si O Si O O O O O Si O O Si O Si Si O O Si O O O O Si Si O O O Si O Si O O O O O O O O Si O Si Si O O O O O Hf O O Hf Hf Hf O O Hf O O O O O Hf O O Hf Hf Hf Hf O O O O O Hf O Hf O O O Hf O O O O O O O Hf Hf Hf Hf Hf O Hf Hf O O O O O O Hf O O Hf O O O Hf O O Hf O O O O O O O O Nd O U Nd O U O O", "tags": "1010111001001001011010101001001001000011101110100000010011100111011000101121211111112112222112121211112112212112222211111121211111112111122111111111111111111", "positions_angstrom": [[7.083, 4.685, 10.805], [4.858, 1.587, 7.873], [5.091, 6.958, 9.725], [4.294, 5.002, 6.951], [3.288, 2.472, 11.544], [8.369, 1.06, 14.264], [1.15, 7.305, 15.592], [9.667, 4.363, 6.356], [8.791, 8.791, 8.499], [3.594, 1.461, 10.29], [9.619, 6.216, 8.019], [8.195, 3.984, 6.976], [4.776, 6.013, 11.056], [8.882, 0.385, 5.404], [7.023, 5.058, 6.62], [1.457, 5.647, 11.684], [2.601, 3.229, 6.14], [7.723, 2.525, 14.393], [9.833, 4.117, 10.648], [2.325, 1.642, 6.24], [9.324, 6.424, 12.804], [7.65, 1.052, 6.25], [6.039, 8.373, 12.984], [9.894, 7.629, 8.755], [0.78, 6.096, 14.562], [5.708, 5.776, 7.208], [1.197, 8.036, 6.479], [0.015, 8.442, 15.595], [0.794, 8.129, 8.077], [0.125, 5.529, 6.925], [5.923, 8.202, 10.274], [8.999, 10.402, 8.505], [2.305, 1.253, 7.843], [6.0, 4.842, 13.194], [0.942, 1.291, 5.498], [7.701, 0.554, 7.802], [5.988, 5.991, 8.796], [3.509, 1.893, 8.75], [6.684, 10.436, 11.175], [1.784, 3.087, 11.318], [5.676, 4.687, 11.631], [0.524, 9.231, 5.627], [8.046, 0.817, 11.18], [6.621, 8.854, 11.582], [5.407, 3.203, 15.758], [8.339, 3.732, 8.573], [9.991, 5.342, 13.884], [3.242, 3.494, 8.76], [4.696, 9.592, 7.316], [5.389, 7.23, 6.546], [7.774, 2.646, 6.197], [4.857, 0.524, 6.615], [4.173, 8.086, 7.224], [0.183, 8.603, 12.64], [3.883, 7.493, 8.718], [3.593, 0.827, 5.631], [8.303, 3.753, 10.199], [6.493, 6.364, 15.327], [9.678, 7.695, 11.805], [1.544, 5.079, 7.585], [6.196, 0.616, 5.717], [7.778, 2.344, 10.784], [8.216, 8.409, 11.733], [10.1, 7.318, 10.313], [0.556, 6.672, 5.859], [9.119, 0.317, 10.057], [8.828, 5.124, 14.946], [10.387, 0.167, 5.984], [2.803, 8.039, 6.363], [2.924, 4.26, 7.355], [0.672, 4.248, 11.618], [10.269, 0.291, 7.595], [4.954, 2.964, 20.012], [8.378, 1.12, 20.788], [5.977, 4.605, 21.772], [1.587, 6.776, 17.078], [1.702, 6.352, 22.749], [2.458, 6.403, 20.911], [5.432, 8.688, 16.919], [1.405, 6.458, 19.041], [6.316, 6.73, 17.256], [3.527, 8.073, 16.996], [7.468, 10.337, 14.984], [7.607, 9.821, 19.09], [9.387, 1.103, 22.527], [8.38, 8.094, 20.782], [2.091, 9.588, 17.149], [5.975, 1.105, 21.779], [8.173, 2.853, 22.874], [3.031, 8.103, 22.71], [6.865, 6.358, 21.154], [9.889, 0.89, 14.764], [2.25, 4.606, 19.189], [1.702, 9.849, 22.752], [3.995, 8.093, 20.9], [6.865, 2.854, 21.154], [1.83, 2.605, 18.602], [8.171, 6.347, 22.869], [4.963, 9.826, 20.324], [7.054, 4.59, 17.24], [5.727, 1.065, 17.745], [9.904, 6.158, 18.571], [9.389, 4.603, 22.514], [2.98, 8.064, 19.013], [5.557, 2.955, 17.813], [3.027, 1.101, 22.7], [10.45, 2.845, 21.811], [3.193, 1.593, 12.902], [6.865, 9.855, 21.157], [8.378, 4.654, 20.726], [0.445, 8.194, 19.618], [8.17, 9.849, 22.88], [10.449, 6.351, 21.813], [10.449, 9.849, 21.822], [5.974, 8.105, 21.781], [0.662, 4.598, 23.587], [3.793, 4.617, 20.806], [3.943, 1.08, 20.842], [0.43, 10.476, 16.145], [8.584, 4.606, 18.675], [6.91, 4.285, 14.923], [7.358, 6.499, 19.08], [9.387, 8.103, 22.523], [9.018, 8.173, 18.811], [3.029, 4.605, 22.699], [4.898, 6.322, 20.325], [1.379, 1.717, 16.765], [2.516, 9.816, 20.936], [3.01, 0.965, 19.063], [3.561, 3.019, 17.495], [6.965, 10.212, 17.073], [0.581, 1.159, 19.52], [0.662, 1.103, 23.596], [9.159, 1.362, 18.866], [8.426, 1.102, 17.083], [8.623, 0.692, 12.673], [10.041, 3.24, 18.487], [1.701, 2.85, 22.747], [0.661, 8.098, 23.594], [7.424, 2.846, 19.145], [1.543, 9.882, 19.069], [4.427, 6.324, 17.414], [10.1, 9.921, 18.033], [2.562, 2.805, 20.904], [1.353, 10.422, 10.83], [4.536, 3.524, 11.541], [2.68, 7.712, 15.112], [3.014, 8.713, 12.314], [7.956, 8.178, 17.005], [7.841, 7.979, 14.415], [1.803, 10.367, 14.47], [3.333, 2.233, 15.316], [3.074, 6.653, 12.935], [0.004, 4.023, 13.116], [1.678, 10.236, 12.572], [2.736, 3.816, 14.724], [4.091, 0.664, 15.631]]}, "structure_after_r2SCAN": {"cell_angstrom": [10.5, 10.5, 29.0], "elements": "O O Si O Si Si Si O O O O Si O O O O O O O Si O Si O Si O Si Si O O Si O Si O O O O O Si O O Si O Si Si O O Si O O O O Si Si O O O Si O Si O O O O O O O O Si O Si Si O O O O O Hf O O Hf Hf Hf O O Hf O O O O O Hf O O Hf Hf Hf Hf O O O O O Hf O Hf O O O Hf O O O O O O O Hf Hf Hf Hf Hf O Hf Hf O O O O O O Hf O O Hf O O O Hf O O Hf O O O O O O O O Nd O U Nd O U O O", "tags": "1010111001001001011010101001001001000011101110100000010011100111011000101121211111112112222112121211112112212112222211111121211111112111122111111111111111111", "positions_angstrom": [[7.117, 4.8, 10.777], [4.858, 1.587, 7.873], [5.113, 6.988, 9.71], [4.294, 5.002, 6.951], [3.287, 2.628, 11.497], [8.487, 1.128, 14.198], [1.245, 7.493, 15.53], [9.667, 4.363, 6.356], [8.791, 8.791, 8.499], [3.557, 1.523, 10.309], [9.619, 6.216, 8.019], [8.195, 3.984, 6.976], [4.79, 6.111, 11.09], [8.882, 0.385, 5.404], [7.023, 5.058, 6.62], [1.459, 5.93, 11.63], [2.601, 3.229, 6.14], [7.835, 2.573, 14.434], [9.864, 4.304, 10.609], [2.325, 1.642, 6.24], [9.306, 6.596, 12.871], [7.65, 1.052, 6.25], [5.903, 8.485, 12.919], [9.894, 7.629, 8.755], [0.85, 6.291, 14.51], [5.708, 5.776, 7.208], [1.197, 8.036, 6.479], [0.108, 8.629, 15.562], [0.794, 8.129, 8.077], [0.125, 5.529, 6.925], [5.924, 8.268, 10.215], [8.999, 10.402, 8.505], [2.305, 1.253, 7.843], [6.111, 4.878, 13.166], [0.942, 1.291, 5.498], [7.701, 0.554, 7.802], [5.988, 5.991, 8.796], [3.509, 1.893, 8.75], [6.639, 10.542, 11.136], [1.871, 3.391, 11.224], [5.715, 4.765, 11.619], [0.524, 9.231, 5.627], [8.017, 0.905, 11.134], [6.555, 8.963, 11.538], [5.468, 3.351, 15.718], [8.339, 3.732, 8.573], [10.06, 5.497, 13.888], [3.242, 3.494, 8.76], [4.696, 9.592, 7.316], [5.389, 7.23, 6.546], [7.774, 2.646, 6.197], [4.857, 0.524, 6.615], [4.173, 8.086, 7.224], [0.102, 8.812, 12.613], [3.883, 7.493, 8.718], [3.593, 0.827, 5.631], [8.343, 3.863, 10.193], [6.583, 6.442, 15.284], [9.637, 7.841, 11.814], [1.544, 5.079, 7.585], [6.196, 0.616, 5.717], [7.836, 2.456, 10.801], [8.132, 8.488, 11.772], [10.029, 7.392, 10.333], [0.556, 6.672, 5.859], [9.07, 0.339, 10.041], [8.941, 5.176, 14.971], [10.387, 0.167, 5.984], [2.803, 8.039, 6.363], [2.924, 4.26, 7.355], [0.728, 4.5, 11.551], [10.269, 0.291, 7.595], [5.099, 3.049, 19.963], [8.503, 1.203, 20.741], [6.107, 4.7, 21.718], [1.702, 6.964, 17.007], [1.832, 6.446, 22.695], [2.604, 6.495, 20.857], [5.583, 8.841, 16.822], [1.567, 6.56, 18.959], [6.423, 6.838, 17.204], [3.641, 8.278, 16.906], [7.634, 10.378, 14.922], [7.738, 9.924, 19.027], [9.518, 1.198, 22.473], [8.506, 8.189, 20.731], [2.145, 9.721, 17.125], [6.106, 1.199, 21.726], [8.304, 2.947, 22.82], [3.162, 8.198, 22.657], [6.995, 6.452, 21.1], [10.072, 0.957, 14.534], [2.385, 4.703, 19.131], [1.833, 9.943, 22.699], [4.126, 8.19, 20.848], [6.996, 2.949, 21.101], [1.942, 2.701, 18.585], [8.302, 6.442, 22.816], [5.104, 9.921, 20.261], [7.141, 4.693, 17.209], [6.043, 1.217, 17.617], [10.052, 6.233, 18.51], [9.519, 4.698, 22.46], [3.123, 8.195, 18.944], [5.683, 3.071, 17.759], [3.158, 1.196, 22.646], [10.581, 2.94, 21.757], [3.105, 1.842, 12.907], [6.996, 9.95, 21.104], [8.514, 4.745, 20.67], [0.594, 8.223, 19.639], [8.301, 9.944, 22.826], [10.58, 6.445, 21.76], [10.58, 9.944, 21.768], [6.105, 8.2, 21.727], [0.793, 4.693, 23.533], [3.921, 4.717, 20.76], [4.074, 1.168, 20.792], [0.405, 10.643, 16.192], [8.715, 4.7, 18.618], [7.011, 4.364, 14.888], [7.486, 6.58, 19.034], [9.518, 8.198, 22.469], [9.177, 8.227, 18.779], [3.16, 4.7, 22.645], [5.036, 6.416, 20.262], [1.439, 1.84, 16.774], [2.669, 9.903, 20.906], [3.122, 1.041, 19.029], [3.693, 3.059, 17.502], [7.155, 10.253, 17.002], [0.69, 1.258, 19.532], [0.792, 1.198, 23.542], [9.309, 1.438, 18.834], [8.858, 1.005, 16.933], [8.608, 0.759, 12.612], [10.163, 3.327, 18.456], [1.832, 2.945, 22.693], [0.791, 8.192, 23.54], [7.578, 2.931, 19.087], [1.664, 9.955, 19.061], [4.516, 6.523, 17.326], [10.242, 9.954, 18.138], [2.697, 2.906, 20.857], [0.989, 11.123, 11.108], [4.618, 3.58, 11.479], [2.772, 7.898, 15.013], [2.774, 9.21, 12.221], [8.086, 8.241, 16.952], [7.771, 8.076, 14.301], [1.904, 10.597, 14.603], [3.386, 2.34, 15.314], [3.027, 7.145, 12.745], [0.087, 4.228, 13.051], [1.413, 10.646, 12.765], [2.679, 3.909, 14.859], [4.24, 0.815, 15.611]]}, "notes_on_the_results": {"known_limit": "Where our DFT code holds a lanthanide's 4f shell in the core, it uses pslibrary's PAW files with an added f projector. That projector was set by agreement with VASP, so a repeat in VASP isn't wholly independent. "}, "run_times": ["melt and quench of 2 cells with the learned potential PET-MAD, 64 runs (157 atoms): 1,991 to 5,179 s each on 4 vCPUs (AMD EPYC, Intel Xeon).", "r²SCAN relaxation in our DFT code, 126 runs (157 atoms): 367 to 2,082 s each on 16 vCPUs (AMD EPYC, Intel Xeon).", "HSE06 single point in our DFT code, 4 runs (157 atoms): 545 to 947 s each on 16 vCPUs (AMD EPYC)."]}